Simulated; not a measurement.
{"formula": "Y2ScAgC", "space_group": "P4/mmm", "property": "plasma frequency and Fermi velocity", "method": {"name": "r²SCAN", "program": "The DFT code and BoltzTraP2 26.3.1", "known_error": "In our tests on 28 metals, its plasma frequencies missed the measured ones by 13% in the median and were mostly too high, most of all in the magnets Fe and FeSn, at 1.7 and 2.6 times the measured."}, "notes": ["BoltzTraP2 interpolated the bands from 189 irreducible k-points. The sums over the Fermi surface are at 300 K, without spin–orbit coupling. The plasma frequency is Drude's, unscreened. All electrons are taken to have one mean free path λ, which isn't calculated. Correlations that make electrons heavier are left out.", "These are the figures of the magnetic order that is given, and can change much with that order."], "caution": "The crystal's structure or ground state is in some doubt; see the notes after the results.", "structure": {"cell": {"a": 4.948, "c": 4.434}, "sites": [["Y", "2e", 0, 0.5, 0.5], ["Sc", "1a", 0, 0, 0], ["Ag", "1c", 0.5, 0.5, 0], ["C", "1b", 0, 0, 0.5]], "relaxed_in": "r²SCAN", "starting_structure": "a calculated one from the Alexandria database"}, "values": {"plasma_frequency_eV": 2.73, "rms_fermi_velocity_1e5_m_per_s": 3.1, "resistivity_times_mean_free_path_1e-16_ohm_m2": 22.5, "lowest_plasma_frequency_eV": 2.39, "highest_plasma_frequency_eV": 3.31, "resistivity_times_mean_free_path_along_best_axis_1e-16_ohm_m2": 16.9, "resistivity_times_mean_free_path_along_worst_axis_1e-16_ohm_m2": 27.0, "spin_polarisation_of_current_percent": -17}, "ground_state": {"method": "r²SCAN", "program": "dft", "energy_above_hull_meV_per_atom": 62, "magnetic_order": "ferromagnetic", "kind_of_order_is_decided_in_this_method": false}, "notes_on_the_results": {"notes": ["The plasma frequency is 2.39 eV in the ab plane and 3.31 along c, with a root mean square of 2.73.", "The resistivity times λ is 27.0 × 10⁻¹⁶ Ω m² in the ab plane and 16.9 along c, with a harmonic mean of 22.5.", "The mean plasma frequency is 1.77 eV for the majority spin and 2.09 eV for the minority spin, which add in squares. In these sums the two spins have 0.24 and 0.41 states per eV and atom, with root-mean-square velocities of 3.32 and 2.97 × 10⁵ m/s. With one relaxation time, the current's spin polarisation is 17%, in favour of the minority spin.", "The remaining notes are on the crystal's structure and ground state.", "The magnetic order is undecided, since no order with opposed spins was tried. DFT often gives a metal weak moments that the real one lacks, so this one's may not be real."]}, "run_times": {"this_property": ["r²SCAN single point with band energies (5 atoms, 784 k-points, bands at 80 k-points, spin-polarised): 27 s on 4 vCPUs (AMD EPYC).", "r²SCAN single point with band energies, 2 runs (5 atoms, 784 k-points, spin-polarised): 10 s (bands at 189 k-points) and 12 s (bands at 320 k-points) on 16 vCPUs (AMD EPYC).", "BoltzTraP2, band interpolation and Boltzmann transport, 2 runs (5 atoms, 10 bands): 4 s (80 irreducible k-points) and 8 s (189 irreducible k-points) on 4 vCPUs (Intel Xeon).", "Together these used 8.5 vCPU-minutes."]}}